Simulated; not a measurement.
{"defect": "Si in place of Hf", "place": "3.1 Å from the electrode's outer plane at interface 1, in the amorphous HfO₂", "stack": "amorphous HfO₂ between TiN(001) electrodes with 5.2 more O per nm²", "series": ["Si in place of the oxide's cation, in a stack of amorphous HfO₂ between TiN(001) electrodes with 5.2 more O per nm², by its depth", "Impurities in place of the oxide's cation at interface 1, in a stack of amorphous HfO₂ between TiN(001) electrodes with 5.2 more O per nm², by the element", "Si in place of the oxide's cation at the interface, for amorphous HfO₂ between electrodes, by the electrode"], "model": "The clean cell has 301 atoms and an area of 116 Å², with sides of 10.8 and 10.8 Å. It repeats the electrode and the oxide with no vacuum, so it's a shorted capacitor with two interfaces, whose outer planes of metal are 20.0 Å apart. The electrode is 5 atomic planes of rock-salt TiN(001). It has r²SCAN's lattice. The oxide has 6 O atoms beyond its formula for each interface. So thin a glass lies partly in layers along the electrodes. In r²SCAN this glass's bands lie about 0.3 eV higher in its middle than near its faces, which a charged defect feels, and which the given edges average out. The learned potential PET-MAD melted the oxide and cooled it over 19 ps to its bulk's density, with springs that kept the electrode whole and the layers from mixing. r²SCAN took the lowest of 3 such stacks, tried 14 local disturbances on it (none of the last round lowered it by over 0.06 eV), and relaxed its atoms and period. It is one model, and a real interface has many structures. A barrier comes from a straight line through the oxide's inner potentials, extended towards the metal, though in a glass they can bend. ", "method": "Plane-wave PAW DFT, with waves that fade out about a cutoff of 510 eV and end at 561, a shifted 2×2×1 k-mesh and 0.2 eV of Gaussian smearing, extrapolated to none. The meta-GGA r²SCAN relaxed all the atoms. The screened hybrid HSE06, the meta-GGA LAK and the GGA PBEsol are single points on its structures. Each functional's last run had a search for lower electronic states, and a free spin unless a note says otherwise. A hybrid gives the oxide the widest gap of these, and is the least suited to the metal. The learned potential PET-MAD relaxed 15 starts at this site. r²SCAN relaxed 3 of the resulting forms. Before r²SCAN's lowest form was chosen, another learned potential relaxed 64 distortions of the best so far, and r²SCAN relaxed 1 of the new forms that it gave. The lattice is the clean stack's. Every formation energy includes r²SCAN's step to a 4×4×1 mesh, which is −0.01 eV. The oxide's band edges are its bulk's in the same functional, lined up by the potential at its inner atoms. A glass's lie in the tails of its bands. The cell is neutral, so any charge on the defect comes from the electrodes, whose Fermi level sets it. Every value is for this cell's 8.6 × 10¹³ defects per cm², with no correction to a lone defect. Inside the oxide that density favours smaller charges, lowers a positive defect's levels and raises a negative one's. No value has vibrations or temperature.", "known_errors": "Against 10 measured barriers for electrons, in stacks with stoichiometric interfaces, HSE06 was 1.34 eV off on average (42% of their size), mostly too low. That failed our check, as it did no better between like cases than predicting no change. Against 8 measured barriers for electrons, in stacks with oxidised interfaces, HSE06 was 0.80 eV off on average (25% of their size), mostly too low. That failed our check, as it did no better between like cases than predicting no change. A defect's shift of the barrier had the measured sign in 9 of 9 cases in HSE06, as a median over sites, though 7 of those medians were under 0.1 eV. No formation energy or size of a shift was checked. Where this model's barriers differ from a real gate's, a defect inside the oxide can take another charge there, and its energy differs by about its charge times that. In r²SCAN, doubling the cell's area (at one k-point) lowered the formation energies of charged defects inside the oxide by 0.07 to 0.21 eV in HfO₂ (four cases, averaging 3.5% of their mean size) and by 0.4 to 0.5 eV in SiO₂ (three, 23%). It moved two in amorphous Al₂O₃ by −0.1 and +0.7 eV, the second of which had rebuilt the small cell's glass, and two at an interface by up to 0.06 eV. A harder search, from other random starts, agreed within 0.02 eV in 22 of 23 sampled cases, and lowered one O vacancy in a glass by 1.4 eV (23%). Both used only PET-MAD. Further starts from another learned potential lowered 5 of 50 cases by over 0.1 eV, by a median of 0.4 eV (19%) and up to 4.8, and the method says whether this case had those. No search annealed, so a lower form can still be missed, above all in a glass.", "conventions": "A formation energy exchanges atoms with Si and hcp Hf. A solid element has its r²SCAN structure and no spin, and a hybrid's energy for a metal is a doubtful zero. Edges and peaks count from the Fermi level, and the near atoms' places from the defect, with z rising through the oxide from interface 1 to 2. The barrier runs from the Fermi level to the oxide's conduction edge. The bands' shift fades towards a far electrode because the two are shorted. The barrier's shift follows that of the bands back to the nearer interface, and a positive one raises the electrode's effective work function. A peak is one in the density of Kohn–Sham states on the oxide's atoms near the defect, between −5 and +2.8 eV, and isn't a charge transition level. An orbital of both spins that lay wholly on those atoms would count as two states.", "the_site_in_the_clean_stack_in_r²SCAN": [{"atom": "Hf191", "bonds_angstrom": ["O 1.99", "O 2.10", "O 2.13", "O 2.16", "O 2.20", "O 2.28", "O 2.45", "N 2.75"], "bader_charge": 2.7}], "agreement_of_the_functionals": {"formation_energy": "the same sign in all, with a spread of 0.19 eV, or 6% of its mean size", "shift_of_the_barrier": "the same sign in all, with a spread of 0.05 eV, or 32% of its mean size"}, "relaxed_structure": {"r²SCAN": {"bonds_angstrom": {"Si302": {"O286": 1.66, "O213": 1.69, "O220": 1.75, "O275": 1.8, "O283": 1.8}}, "new_bonds_between_host_atoms_angstrom": {"Hf266–O268": 2.39}, "largest_move_of_a_host_atom_angstrom": {"within 5 Å": 0.44, "beyond": 0.2}, "near_atoms_angstrom": {"Si302": [0.0, 0.0, 0.0], "O286": [-1.41, -0.35, 0.81], "O213": [1.28, -0.66, 0.88], "O220": [1.11, 0.66, -1.18], "O275": [-0.62, -1.24, -1.15], "O283": [0.11, 1.59, 0.84], "Hf164": [3.06, 0.48, -0.29], "Hf131": [1.27, 1.42, 2.56], "Hf160": [-2.66, -1.78, -0.24], "O291": [-1.33, 2.65, -1.23], "O196": [-0.77, 0.58, 3.24], "Ti130": [1.03, 0.91, -3.12], "Ti109": [-0.6, -1.54, -3.02], "O230": [-3.23, 0.16, -1.23], "N105": [-1.05, 0.52, -3.27], "Hf280": [-2.59, 0.4, 2.36], "O268": [-2.66, 2.11, 1.09]}}}, "other_minima_without_the_electronic_search": {"r²SCAN": [{"eV_higher": 0.14, "bonded_to": "four O"}, {"eV_higher": 0.18, "bonded_to": "four O"}]}, "electrons": {"HSE06": {"those_edges_as_the_layer_of_defects_shifts_them_eV": {"valence": -2.84, "conduction": 2.71}, "peaks_that_it_adds_in_that_gap": "none found", "bader_electrons_gained_by_the_electrode": -0.05, "bader_charges": {"Si302": 3.3, "O286": -1.5, "O213": -1.53, "O220": -1.46, "O275": -1.41, "O283": -1.47}, "their_changes_from_the_clean_stack": {"O286": -0.19, "O213": -0.19, "O220": -0.14, "O275": -0.17, "O283": -0.12}, "spin_on_the_near_atoms_muB": 0.0, "shift_of_the_oxide's_bands_eV_by_distance_from_that_interface": {"5 Å": -0.08, "8 Å": -0.13, "11 Å": -0.11, "13 Å": -0.1, "16 Å": -0.06}}, "LAK": {"those_edges_as_the_layer_of_defects_shifts_them_eV": {"valence": -2.2}, "peaks_that_it_adds_in_that_gap": "none found", "bader_electrons_gained_by_the_electrode": -0.05, "bader_charges": {"Si302": 3.34, "O286": -1.52, "O213": -1.54, "O220": -1.46, "O275": -1.42, "O283": -1.48}, "their_changes_from_the_clean_stack": {"O286": -0.2, "O213": -0.2, "O220": -0.15, "O275": -0.18, "O283": -0.13}, "spin_on_the_near_atoms_muB": 0.0, "shift_of_the_oxide's_bands_eV_by_distance_from_that_interface": {"5 Å": -0.07, "8 Å": -0.11, "11 Å": -0.1, "13 Å": -0.09, "16 Å": -0.05}}, "r²SCAN": {"those_edges_as_the_layer_of_defects_shifts_them_eV": {"valence": -2.12, "conduction": 2.33}, "peaks_that_it_adds_in_that_gap": "none found", "bader_electrons_gained_by_the_electrode": -0.03, "bader_charges": {"Si302": 3.31, "O286": -1.5, "O213": -1.52, "O220": -1.44, "O275": -1.39, "O283": -1.46}, "their_changes_from_the_clean_stack": {"O286": -0.2, "O213": -0.2, "O220": -0.16, "O275": -0.19, "O283": -0.13}, "spin_on_the_near_atoms_muB": 0.0, "shift_of_the_oxide's_bands_eV_by_distance_from_that_interface": {"5 Å": -0.07, "8 Å": -0.11, "11 Å": -0.1, "13 Å": -0.09, "16 Å": -0.05}}, "PBEsol": {"those_edges_as_the_layer_of_defects_shifts_them_eV": {"valence": -1.85, "conduction": 2.04}, "peaks_that_it_adds_in_that_gap": "none found", "bader_electrons_gained_by_the_electrode": -0.04, "bader_charges": {"Si302": 3.21, "O286": -1.44, "O213": -1.47, "O220": -1.39, "O275": -1.33, "O283": -1.4}, "their_changes_from_the_clean_stack": {"O286": -0.21, "O213": -0.21, "O220": -0.16, "O275": -0.19, "O283": -0.13}, "spin_on_the_near_atoms_muB": 0.0, "shift_of_the_oxide's_bands_eV_by_distance_from_that_interface": {"5 Å": -0.06, "8 Å": -0.1, "11 Å": -0.08, "13 Å": -0.08, "16 Å": -0.04}}}, "run_times": ["search of the defect's forms with the learned potential PET-MAD (301 atoms): 248 s on 16 vCPUs (AMD EPYC).", "relaxation with r²SCAN, 5 runs (301 atoms): 154 to 971 s each on 16 vCPUs (AMD EPYC, Intel Xeon).", "single point with r²SCAN, 4 runs (301 atoms): 286 to 1,440 s each on 32 vCPUs (AMD EPYC, Intel Xeon).", "relaxations with a learned potential, and not DFT (301 atoms): 16 s on one shared H100.", "single point with HSE06, 2 runs (301 atoms): 254 to 256 s each on one H200.", "single point with LAK, 2 runs (301 atoms): 704 to 1,314 s each on 32 vCPUs (AMD EPYC).", "single point with PBEsol, 2 runs (301 atoms): 631 to 947 s each on 32 vCPUs (AMD EPYC, Intel Xeon)."]}